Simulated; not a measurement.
{"formula": "BaCuScS3", "space_group": "Cmcm", "property": "point defect", "of": {"defect": "Cu vacancy"}, "method": {"name": "HSE06 supercell at one k-point, with the atoms held where r²SCAN left them after a search in PBEsol, and corrected for its size", "program": "VASP 6.6.1, with our DFT code for the band gap and the permittivities, and pydefect 0.10.1 for the correction", "known_error": "This sort of defect wasn't checked systematically, but donors' levels deeper than 0.1 eV were 0.3 eV from measured ones on average, and anion vacancies' 0.5 eV."}, "notes": ["Charges from +1 to −1 were calculated, in a supercell of 60 atoms whose images lie 9.8 Å apart. There, at one mean-value k-point, away from Γ, VASP relaxed eight defect structures with PBEsol, and then, with r²SCAN, the best at each charge that the defect held. A relaxation stops, often at its first step in the second functional, once it is predicted to gain under 4 meV more in the first or 8 meV in the second, and that gain is counted. One that runs out of steps may have up to 50 meV left. The size correction (after Kumagai and Oba) uses a static permittivity of 13.6 to 19.8 by axis.", "A shallow level's depth isn't the hybrid's own, since the model takes its mass and permittivity from the study in r²SCAN.", "The remaining notes are on the crystal's structure and ground state.", "r²SCAN puts Cu's and Ag's filled d levels too high, so such a compound's gap is typically 0.6 to 1.1 eV too narrow, and can close."], "caution": "Some of these results are doubtful; see the notes after them.", "values": {"host_band_gap_eV": 1.77, "stable_charges": [0, -1], "transition_levels": [{"charges": "0/-1", "above_valence_band_eV": 0.03, "below_conduction_band_eV": 1.74, "kind": "shallow acceptor"}]}, "structure": {"cell": {"a": 3.894, "b": 13.446, "c": 9.804}, "sites": [["Ba", "4c", 0, 0.256, 0.25], ["Cu", "4c", 0, 0.5329, 0.25], ["Sc", "4a", 0, 0, 0], ["S", "4c", 0, 0.9375, 0.25], ["S", "8f", 0, 0.3732, 0.5544]], "relaxed_in": "r²SCAN", "starting_structure": "a calculated one from the Materials Project"}, "ground_state": {"method": "r²SCAN", "program": "our DFT code", "energy_above_hull_meV_per_atom": 0, "magnetic_order": "none"}, "notes_on_the_results": {"notes": ["VASP then ran HSE06 on two of the defect's structures and on the perfect cell, with the atoms held. Those are the states that were stable in r²SCAN or might become so, and the hybrid hasn't tested any other charge. The valence-band top is the perfect cell's highest level, moved by r²SCAN's step from its k-point to the true top, and the gap of 1.8 eV is HSE06's by our DFT code.", "As the Fermi level rises through the gap, the defect's charge goes from 0 to −1. (0/−1) is shallow: no deeper state of its hole was found, and a hydrogen-like model with a calculated band mass of 0.69 free-electron masses binds it by roughly 0.032 eV. No positive state was found to be stable in the gap.", "Counting from the valence-band top, the study from r²SCAN's energies, in the same gap, has (0/−1) shallow, about 0.032 eV from the valence-band top by a hydrogen-like model.", "At a charge of −1, its 4 nearest S (at first 2.30 to 2.33 Å away) move about 0.05 Å outwards.", "In HSE06 some of the charge is in a band at a charge of 0, so that state is left out.", "These further numbers aren't settled. A state at a charge of 0 isn't counted, since some of the charge is in a band. If it is counted, then by HSE06's own states, at 0 and −1, (0/−1) lies 0.02 eV inside the valence band. The energy of so spread a hole depends on the cell. At its one k-point, the perfect crystal's highest filled level lies 0.21 eV below the valence-band top, and the hole gains up to 0.10 eV by exchange with itself."]}, "run_times": {"this_property": ["Our DFT code, r²SCAN single point (12 atoms, 48 k-points): 8 s on 4 vCPUs (AMD EPYC).", "Our DFT code, HSE06 single point with band energies (12 atoms, 81 k-points, bands at 1 k-point): 2.0 min on 16 vCPUs (AMD EPYC).", "Our DFT code, r²SCAN single point with band energies (12 atoms, 96 k-points, bands at 4 k-points): 14 s on 4 vCPUs (AMD EPYC).", "Our DFT code, r²SCAN DFPT Γ-point phonons, permittivity and Born charges with their ground state (12 atoms, 96 k-points, further k-points of its own for the field's response): 51 s on 16 vCPUs (AMD EPYC).", "pydefect, finite-size charge corrections, 9 runs: 2 to 3 s each on 4 vCPUs, summing to 20 s.", "Its runs, timed or not, include those on the perfect crystal, and the semilocal search for the defect's structures."]}}